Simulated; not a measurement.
{"formula": "TiP4", "space_group": "C2/c", "property": "magnetic moments under pressure", "method": {"name": "r²SCAN, from cells of slightly less and more volume with the shape and atoms relaxed, at 0 K", "program": "dft", "known_error": "In our tests of r²SCAN on three strongly magnetic metals, the net moment's fall with pressure was within 12% of the measured one in two of them, but three times too small in YFe₂, and in 29 crystals whose d ln m/d ln V was 1 or more, another meta-GGA found no magnetic order in half, and typically differed by a factor of two in the rest."}, "notes": ["The remaining notes are on the crystal's structure and ground state.", "r²SCAN can give a metal moments that are too large, or that the real one lacks, and can choose the wrong order."], "caution": "The crystal's structure or ground state is in some doubt; see the notes after the results.", "values": {"log_moment_slope_with_log_volume": 4.85, "hydrostatic_bulk_modulus_GPa": 90.5}, "structure": {"cell": {"a": 5.361, "b": 11.403, "c": 6.118, "beta": 112}, "sites": [["Ti", "4e", 0, 0.0641, 0.25], ["P", "8f", 0.2211, 0.2715, 0.8135], ["P", "8f", 0.2205, 0.4068, 0.3182]], "relaxed_in": "r²SCAN", "starting_structure": "a calculated one from the Alexandria database"}, "ground_state": {"method": "r²SCAN", "program": "dft", "energy_above_hull_meV_per_atom": 55, "magnetic_order": "antiferromagnetic"}, "notes_on_the_results": {"notes": ["With 2% less and more volume (steps of 0.02 in ln V), and the shape and atoms relaxed, in the same magnetic order, the pressure changes by +1.89 and −1.74 GPa, which is a bulk modulus of 90.5 GPa. Each 1% of volume changes a by 0.26%, b by 0.32% and c by 0.49%, and the angles too.", "The integral of the spin density's size, which is 0.20 μB per atom, changes by −10.31% when squeezed and by +9.09% when stretched, so d ln m/d ln V is 4.85.", "The remaining notes are on the crystal's structure and ground state.", "In its magnetic order, a distortion strains the crystal by up to 0.4% and shifts atoms by up to 0.01 Å, which is averaged out in the structure that is given."]}, "run_times": {"this_property": ["r²SCAN relaxation in a fixed cell, 9 runs (20 atoms, 240 k-points, spin-polarised): from 43 s (2 steps) to 96 s (4 steps) on 16 vCPUs, summing to 9.4 min."]}}